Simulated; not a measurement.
{"formula": "MgZn2O3", "space_group": "Imm2", "property": "point defect", "of": {"defect": "Mg on Zn's site"}, "method": {"name": "r²SCAN supercell at one k-point, searched from several starting structures in PBEsol, corrected for its size, and set against HSE06's band edges", "program": "VASP 6.6.1, with our DFT code for the band edges and the permittivity, and pydefect 0.10.1 for the correction"}, "notes": ["Charges from +2 to −2 were calculated, in a supercell of 54 atoms whose images lie 9.6 Å apart. There, at one mean-value k-point, away from Γ, VASP relaxed 17 defect structures with PBEsol, and then, with r²SCAN, the best at each charge that the defect held. A relaxation stops, often at its first step in the second functional, once it is predicted to gain under 4 meV more in the first or 8 meV in the second, and that gain is counted. One that runs out of steps may have up to 50 meV left. The size correction (after Kumagai and Oba) uses a static permittivity of 7.5 to 7.8 by axis.", "O₂ is taken as no richer than at 1000 K and 1 bar, and all else is at 0 K.", "An electron that might trap itself beside it wasn't sought. Only the nearest neighbours are listed, so longer bonds may be left out. HSE06 often makes so wide a gap too narrow, by a few tenths of an eV or, in the widest, by over 2 eV, so levels may lie further from one edge or both than is given, and one just inside the true gap may be missed. The edges' error also passes into the formation energies of charged states, and of those with a shallow or localised carrier.", "The remaining notes are on the crystal's structure and ground state.", "The gap of an oxide of Zn, Cd, In or tetravalent Sn in r²SCAN is often half the real one."], "caution": "Some of these results are doubtful; see the notes after them.", "values": {"host_band_gap_eV": 3.21, "stable_charges": [0], "transition_levels": [], "formation_energy_with_fermi_level_at_valence_band_top_eV": {"0": 0.17}, "formation_energy_with_fermi_level_in_mid_gap_eV": 0.17, "growth_for_these_energies": {"favours_the_defect": "most", "chemical_potentials_from_elements_at_0_K_eV": {"Mg": -4.85, "Zn": -2.17}, "in_equilibrium_with": ["the phases into which the crystal would decompose, in its place", "solid MgO from the Materials Project", "solid ZnO from the Materials Project"]}}, "structure": {"cell": {"a": 3.231, "b": 9.662, "c": 4.536}, "sites": [["Mg", "2a", 0, 0, 0], ["Zn", "4d", 0, 0.3333, 0.9961], ["O", "2b", 0, 0.5, 0.7443], ["O", "4d", 0, 0.1656, 0.7481]], "relaxed_in": "r²SCAN", "starting_structure": "a calculated one from the Alexandria database"}, "ground_state": {"method": "r²SCAN", "program": "our DFT code", "energy_above_hull_meV_per_atom": 47, "magnetic_order": "none"}, "notes_on_the_results": {"notes": ["Aligned by the mean electrostatic potential, HSE06's valence-band top lies 0.91 eV below r²SCAN's, and its conduction-band bottom 0.31 eV above r²SCAN's, whose gap is 1.98 eV with the supercell's settings. Unless it is said below, a deep level stays put while those edges move, so its depth changes by that edge's shift.", "The defect is neutral at every Fermi level, with no level in the gap.", "At a charge of 0, it has 4 O at 1.97 Å, where Zn had 4 O at 1.98 Å.", "These energies put the crystal 47 meV per atom above its competing phases of other formulas, so it is taken as level with them, which narrows the chemical potentials' range or fixes them.", "With the Fermi level at the valence-band top, the formation energy is 2.29 eV at a charge of +2. By these runs that charge is never stable, and in a larger cell the defect may not keep it."], "on_the_method": {"known_error": "This sort of defect wasn't checked systematically, but donors' levels deeper than 0.1 eV were 0.4 eV from measured ones on average, and anion vacancies' 0.6 eV; formation energies were 0.5 eV off for Schottky and Frenkel pairs, nearly all in halides, and a like calculation of neutral oxygen vacancies was 0.8 eV off."}}, "run_times": {"this_property": ["Our DFT code, r²SCAN single point (6 atoms, 128 k-points): 6 s on 4 vCPUs (AMD EPYC).", "Our DFT code, HSE06 single point with band energies (6 atoms, 135 k-points, bands at 1 k-point): 20 s on 16 vCPUs (AMD EPYC).", "Our DFT code, r²SCAN single point with band energies (6 atoms, 243 k-points, bands at 4 k-points): 9 s on 4 vCPUs (AMD EPYC).", "Our DFT code, r²SCAN DFPT Γ-point phonons, permittivity and Born charges with their ground state (6 atoms, 192 k-points, further k-points of its own for the field's response): 48 s on 4 vCPUs (Intel Xeon 6975P-C).", "pydefect, finite-size charge corrections, 15 runs: 2 to 3 s each on 4 vCPUs (AMD EPYC), summing to 42 s.", "Its runs, timed or not, include those on the perfect crystal, and any on an element, but not those behind its hull of competing phases."]}}